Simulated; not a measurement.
{"formula": "NiTeO4", "space_group": "Imma", "property": "magnetic ground state among collinear orders", "method": {"name": "r²SCAN+U+rVV10 (U = 2.4 eV on Ni)", "program": "dft", "known_error": "On oxides and halides with a U in our tests, it told rightly whether a magnet has a net moment or is an antiferromagnet in 158 of 184, missed measured ordered moments by 0.3 μB on average, and gave an order to 10 of 11 that really have none. Its competing phases and elements may have used any of our builds. Put on one zero, their energies agreed within 0.13 meV per atom in nine of ten, but about one magnetic run in fifty ended in another state."}, "notes": ["The moments are spins alone, and a site's is that within a sphere whose radius is about 0.4 of its atom's shortest bond.", "The values with spin–orbit coupling rest on a further run, with no atom moved and the spins started along c. All the others leave it out.", "In our tests on oxides of divalent Mn or Ni, the gap in r²SCAN with a U was mostly too narrow, by up to 1.8 eV."], "caution": "Some of these results are doubtful; see the notes after them.", "values": {"magnetic_order": "antiferromagnetic", "kind_of_order_is_decided_in_this_method": true, "net_moment_μB_per_formula_unit": 0.0, "site_moments_μB": {"Ni": [1.68, -1.68]}, "with_spin_orbit": {"sizes_of_spin_moments_μB": {"Ni": 1.68}}, "without_it_on_the_same_k_points": {"sizes_of_spin_moments_μB": {"Ni": 1.68}}, "list_of_orders": [{"order": "the ground state's order (spins opposed in all of the Ni–Ni pairs at 3.04 Å, none at 4.39 Å and half at 5.53 Å)", "energy_meV_per_magnetic_atom": -4.9}, {"order": "spins opposed in all of the Ni–Ni pairs at 3.04 Å, half at 4.39 Å and half at 5.53 Å", "energy_meV_per_magnetic_atom": -4.7}, {"order": "spins opposed in all of the Ni–Ni pairs at 3.04 Å, all at 4.39 Å and half at 5.53 Å", "energy_meV_per_magnetic_atom": -2.8}, {"order": "spins opposed in half of the Ni–Ni pairs at 3.04 Å, all at 4.39 Å and 1/4 at 5.53 Å", "energy_meV_per_magnetic_atom": -2.4}, {"order": "parallel spins", "energy_meV_per_magnetic_atom": 0}]}, "structure": {"cell": {"a": 3.039, "b": 6.268, "c": 16.761}, "sites": [["Ni", "4e", 0, 0.25, 0.0918], ["Te", "4e", 0, 0.25, 0.6075], ["O", "4e", 0, 0.25, 0.8195], ["O", "4e", 0, 0.25, 0.9713], ["O", "8h", 0, 0.0494, 0.3945]], "relaxed_in": "r²SCAN+U+rVV10 (U = 2.4 eV on Ni)", "starting_structure": "a calculated one from the Open Quantum Materials Database"}, "ground_state": {"method": "r²SCAN+U+rVV10", "program": "dft", "energy_above_hull_meV_per_atom": 119}, "notes_on_the_results": {"notes": ["By their coarse meshes of k-points, the list's energies can be several meV off.", "The crystal lies 119 meV per atom above another structure of this formula, one from the Materials Project in space group P2_1/c.", "Spins are opposed in all of the Ni–Ni pairs at 3.04 Å and in none at 4.39 Å. The spins form alternating (101) layers, 3.0 Å apart.", "This is the lowest state found from 16 collinear starts. The list's distances and energies, per Ni, are from rougher runs with fewer k-points, on the structure relaxed from parallel spins. With the two compared states relaxed and with the full k-points, this state lies 5.1 meV per Ni below parallel spins. The list leaves out further states, from −1.1 up."]}}